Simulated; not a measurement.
{"formula": "ZrTe4", "space_group": "P4/mcc", "property": "plasma frequency and Fermi velocity", "method": {"name": "r²SCAN+rVV10", "program": "The DFT code and BoltzTraP2 26.3.1", "known_error": "In our tests on 28 metals, its plasma frequencies missed the measured ones by 13% in the median and were mostly too high, most of all in the magnets Fe and FeSn, at 1.7 and 2.6 times the measured."}, "notes": ["BoltzTraP2 interpolated the bands from 180 irreducible k-points. The sums over the Fermi surface are at 300 K, without spin–orbit coupling. The plasma frequency is Drude's, unscreened. All electrons are taken to have one mean free path λ, which isn't calculated. Correlations that make electrons heavier are left out."], "structure": {"cell": {"a": 6.582, "c": 7.273}, "sites": [["Zr", "2a", 0, 0, 0.25], ["Te", "8m", 0.141, 0.3336, 0]], "relaxed_in": "r²SCAN+rVV10", "starting_structure": "a calculated one, made by putting other elements into a structure from the Materials Project or the Crystallography Open Database and relaxing it with the learned potential PET-OMat"}, "values": {"plasma_frequency_eV": 1.95, "rms_fermi_velocity_1e5_m_per_s": 4.26, "resistivity_times_mean_free_path_1e-16_ohm_m2": 59.2, "lowest_plasma_frequency_eV": 1.88, "highest_plasma_frequency_eV": 2.08, "resistivity_times_mean_free_path_along_best_axis_1e-16_ohm_m2": 46.5, "resistivity_times_mean_free_path_along_worst_axis_1e-16_ohm_m2": 68.6}, "ground_state": {"method": "r²SCAN+rVV10", "program": "dft", "energy_above_hull_meV_per_atom": 19, "magnetic_order": "none"}, "notes_on_the_results": {"notes": ["The plasma frequency is 1.88 eV in the ab plane and 2.08 along c, with a root mean square of 1.95.", "The resistivity times λ is 68.6 × 10⁻¹⁶ Ω m² in the ab plane and 46.5 along c, with a harmonic mean of 59.2."]}, "run_times": {"this_property": ["r²SCAN+rVV10 single point with band energies, 5 runs (10 atoms, 150 k-points): from 8 s (bands at 36 k-points) to 19 s (bands at 320 k-points) on 16 vCPUs (AMD EPYC), summing to 62 s.", "BoltzTraP2, band interpolation and Boltzmann transport, 3 runs (10 atoms, 4 bands): from 2 s (36 irreducible k-points) to 3 s (180 irreducible k-points) on 4 vCPUs (AMD EPYC), summing to 7 s.", "Together these used 17 vCPU-minutes."]}}